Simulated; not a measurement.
{"formula": "K2CoF6", "space_group": "Fm-3m", "property": "refractive index and optical absorption", "method": {"name": "r²SCAN+U by independent particles, moved to HSE06's gap, without excitons, local fields, phonons or spin–orbit coupling", "program": "dft", "known_error": "We have no test on magnets, and in our tests on 54 other crystals with direct gaps over 1.2 eV, it missed the refractive index measured below the gap by 3% on average."}, "notes": ["In a magnet one shift for all transitions is crude, and those within an ion's own shell, which colour many such crystals, are missing. Its magnetic order, with its orbitals, has less symmetry than the given structure, and so adds to any difference between polarisations. Domains, or warmth, would average that part out.", "The onsets share the error of HSE06's gap. In our tests on 44 magnetic insulators of 3d metals, HSE06 missed the measured gap, mostly an edge of absorption, by 0.7 eV on average, and was usually too wide.", "The remaining notes are on the crystal's structure and ground state.", "In our tests on five chlorides and bromides, the gap in r²SCAN with a U was up to 1.5 eV too narrow. We have tested no fluoride, whose gap may be several eV too narrow.", "r²SCAN+U can choose the wrong magnetic order, or give one to a crystal that really has none.", "With a U, an order of the d orbitals can distort a crystal far more than it really does."], "caution": "Some of these results are doubtful; see the notes after them.", "values": {"refractive_index_at_long_wavelengths": 1.59, "electronic_permittivity": 2.51, "refractive_index_at_589_nm": 1.62, "abbe_number": 25, "onset_of_direct_absorption_at_1_per_μm_eV": 3.96, "onset_above_band_gap_eV": 0.14, "onset_of_direct_absorption_at_10_per_μm_eV": 4.91, "direct_absorption_at_589_nm_per_μm": 0, "efficiency_of_an_ideal_solar_cell_0.5_μm_thick_by_direct_absorption_percent": 0.1}, "structure": {"cell": {"a": 8.063}, "sites": [["K", "8c", 0.25, 0.25, 0.25], ["Co", "4a", 0, 0, 0], ["F", "24e", 0.2216, 0, 0]], "relaxed_in": "r²SCAN+U (U = 2.3 eV on Co)", "starting_structure": "a calculated one from the Materials Project"}, "ground_state": {"method": "r²SCAN+U", "program": "dft", "energy_above_hull_meV_per_atom": 0, "magnetic_order": "ferromagnetic", "kind_of_order_is_decided_in_this_method": false}, "notes_on_the_results": {"notes": ["Every transition is moved up by 1.50 eV, which makes the least direct gap 3.86 eV, as in HSE06. The band gap in HSE06 is 3.82 eV, and without phonons nothing is absorbed between the two.", "The transition across r²SCAN+U's least direct gap, at X, is forbidden or nearly so: its Kane energy 2|p|²/m is under 0.01 eV. No transition at that point up to 3.0 eV higher has a mean Kane energy of 1 eV.", "Up to 11 eV, the mean ε₂, smoothed by 0.1 eV, has peaks of 3.2 at 5.6 eV, 2.5 at 6.3 eV, 4.0 at 7.2 eV and 3.5 at 7.9 eV.", "The order of its spins splits polarisations that the given structure makes alike, so the spread of the onsets is unsure, and the birefringence may owe something to that order.", "The remaining notes are on the crystal's structure and ground state.", "The crystal's relaxation began in space group I4/mmm with 9 atoms in the primitive cell, and ended within 0.03 Å of the higher symmetry of space group Fm-3m.", "The magnetic order is undecided, since the lowest states are too close to rank with confidence.", "The gap depends on the order: in r²SCAN+U and on the same k-points, another state, with opposed spins and no net moment, has a gap that is 0.07 eV wider."]}, "run_times": {"this_property": ["HSE06 single point with band energies (9 atoms, 60 k-points, bands at 4 k-points, spin-polarised): 18 s on 16 vCPUs (AMD EPYC).", "r²SCAN+U single point with independent-particle optics (9 atoms, 384 k-points, 73 bands, k·p interpolation between the k-points, spin-polarised): 57 s on 16 vCPUs (Intel Xeon).", "r²SCAN+U single point with independent-particle optics (9 atoms, 384 k-points, 1 k-point for the optics, 19 empty bands, spin-polarised): 34 s on 16 vCPUs (AMD EPYC).", "Together these used 29 vCPU-minutes."]}}